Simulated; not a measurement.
{"formula": "C15H20ClNO3", "space_group": "P-1", "property": "effective masses", "method": {"name": "r²SCAN+rVV10 without spin–orbit coupling or phonons, as the bare bands' conductivity masses, averaged over each edge's carriers at 300 K", "program": "The DFT code and BoltzTraP2 26.3.1"}, "notes": ["A carrier's mass is the harmonic mean over directions.", "The distance to the next band is the least at one k-point, among the states within 0.1 eV of the edge.", "A density-of-states mass gives the effective density of states at 300 K, and can lie under the conductivity mass where a band isn't parabolic.", "Values are capped at 50 mₑ. A heavier mass is only rough, and the interpolation's noise can make it far too light.", "Coordinates of k are in the reciprocal axes of the conventional cell.", "The remaining notes are on the crystal's structure and ground state.", "In a crystal of molecules, the gap in r²SCAN+rVV10 was typically 35 to 45% narrower than by G₀W₀ in our tests."], "caution": "The crystal's structure or ground state is in some doubt; see the notes after the results.", "structure": {"cell": {"a": 7.61, "b": 8.373, "c": 11.509, "alpha": 95.5, "beta": 104.78, "gamma": 105.04}, "sites": [["C", "2i", 0.0136, 0.2415, 0.3526], ["C", "2i", 0.0253, 0.2172, 0.1291], ["C", "2i", 0.061, 0.8346, 0.77], ["C", "2i", 0.0732, 0.8271, 0.5623], ["C", "2i", 0.1872, 0.3922, 0.4048], ["C", "2i", 0.224, 0.9743, 0.8042], ["C", "2i", 0.2313, 0.9674, 0.5954], ["C", "2i", 0.2335, 0.224, 0.1603], ["C", "2i", 0.2531, 0.9545, 0.3936], ["C", "2i", 0.3106, 0.0402, 0.7199], ["C", "2i", 0.2835, 0.4685, 0.3145], ["C", "2i", 0.3019, 0.5136, 0.7173], ["C", "2i", 0.3147, 0.5431, 0.8508], ["C", "2i", 0.4353, 0.7697, 0.1249], ["C", "2i", 0.4535, 0.6538, 0.6919], ["H", "2i", 0.0106, 0.7698, 0.467], ["H", "2i", 0.0483, 0.8761, 0.9537], ["H", "2i", 0.0098, 0.3383, 0.1075], ["H", "2i", 0.1039, 0.9447, 0.3516], ["H", "2i", 0.1482, 0.491, 0.4533], ["H", "2i", 0.1622, 0.5154, 0.6629], ["H", "2i", 0.187, 0.5149, 0.2483], ["H", "2i", 0.2735, 0.8298, 0.3896], ["H", "2i", 0.2802, 0.0321, 0.8995], ["H", "2i", 0.2906, 0.356, 0.4746], ["H", "2i", 0.2906, 0.662, 0.8776], ["H", "2i", 0.3414, 1.028, 0.3453], ["H", "2i", 0.3191, 0.3906, 0.6915], ["H", "2i", 0.3123, 0.664, 0.1186], ["H", "2i", 0.405, 0.5777, 0.3613], ["H", "2i", 0.3888, 0.8698, 0.0836], ["H", "2i", 0.4521, 0.541, 0.9078], ["H", "2i", 0.4315, 0.6453, 0.5935], ["H", "2i", 0.4427, 0.7754, 0.727], ["H", "2i", 0.4713, 0.2708, 0.9215], ["O", "2i", 0.289, 0.1194, 0.1089], ["O", "2i", 0.3182, 0.0409, 0.5168], ["O", "2i", 0.47, 0.1732, 0.7482], ["N", "2i", 0.3535, 0.3501, 0.2515], ["Cl", "2i", 0.1371, 0.3813, 0.8862]], "relaxed_in": "r²SCAN+rVV10", "starting_structure": "a measured one from the Crystallography Open Database"}, "values": {"electron_mass_mₑ": 8.9, "electron_masses_by_direction_mₑ": {"at 8° from [111]": 3.9, "at 20° from a": 15, "at 20° from [01−1]": "over 50"}, "electron_density_of_states_mass_mₑ": 7.8, "effective_density_of_conduction_states_at_300_K_per_cm3": 5.5e+20, "conduction_bottom_at": "zone-boundary point k = (0, 0.5, 0)", "distance_to_the_next_conduction_band_eV": 0.09, "hole_mass_mₑ": 25, "hole_masses_by_direction_mₑ": {"at 2° from b": 10, "at 8° from the normal to the ab plane": "over 50", "at 16° from a": "over 50"}, "hole_density_of_states_mass_mₑ": 12, "effective_density_of_valence_states_at_300_K_per_cm3": 1e+21, "valence_top_at": "zone-boundary point k = (0.5, 0, −0.5)", "distance_to_the_next_valence_band_eV": 0.0}, "ground_state": {"method": "r²SCAN+rVV10", "program": "dft", "energy_above_hull_meV_per_atom": 199, "magnetic_order": "none"}, "notes_on_the_results": {"notes": ["Electrons, whose edge lies at the zone-boundary point k = (0, 0.5, 0): 3.92 mₑ at 8° from [111], 15.2 at 20° from a and 56 at 20° from [01−1], with a harmonic mean of 8.86. Their density-of-states mass, with all bands and valleys, is 7.85 mₑ. At the edge's own wavevector, the next band lies 0.27 eV higher. Among the states within 0.1 eV of the edge, that vertical distance falls to about 0.09 eV.", "Holes, whose edge lies at the zone-boundary point k = (0.5, 0, −0.5): 10.2 mₑ at 2° from b, 68 at 8° from the normal to the ab plane and 170 at 16° from a, with a harmonic mean of 25.2. Their density-of-states mass, with all bands and valleys, is 12.0 mₑ. At the edge's own wavevector, the next band lies 0.09 eV lower. Among the states within 0.1 eV of the edge, that vertical distance falls to zero.", "The remaining notes are on the crystal's structure and ground state.", "Its volume ends 9% smaller and its cell's a ends 6% shorter than in the measured structure from which it began. The calculation leaves out thermal and zero-point expansion."], "on_the_method": {"known_error": "We have no test on crystals of molecules or on bands as narrow as its electrons' and holes', whose masses depend strongly on the functional, and whose real carriers often hop as small polarons."}}, "run_times": {"this_property": ["r²SCAN+rVV10 single point with band energies, 4 runs (80 atoms, 18 k-points): from 11 s (bands at 46 k-points) to 2.2 min (bands at 320 k-points) on 16 vCPUs, summing to 4.2 min.", "BoltzTraP2, band interpolation and Boltzmann transport (80 atoms, 6 bands, 304 irreducible k-points): 2 s on 4 vCPUs (Intel Xeon).", "Together these used 68 vCPU-minutes."]}}